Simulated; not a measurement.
{"formula": "LiAgPb2F6", "space_group": "R-3", "property": "orbital make-up of the electronic states", "method": {"name": "r²SCAN, with Löwdin's projections of the states", "program": "our DFT code", "known_error": "In our tests on 61 crystals, our DFT code and VASP agreed within 0.05 eV on a centre and 1 point on a share nine times in ten, but another choice of orbitals often changes a share by 10 to 60% of itself, and typically moves a centre by 0.1 eV, or by 0.3 for an early metal's d and 0.7 for a metal's p."}, "notes": ["Our DFT code projects the states on free atoms' orbitals, made orthogonal by Löwdin's method, and our own script averages over energy, so counts and shares are approximate.", "A shell's centre is the mean energy of the middle 80% of its filled states, over all its element's atoms, and its marks are the means around their 10% and 90% points. Its count includes its share of the bonds, so a formally empty shell has one too.", "What a shell has below the lowest energy that is counted, as in the 2s bands of N, O and F, is left out, so its count can be short.", "Energies are from the valence-band top, and states are counted down to −12 eV, or −17 for Pb 6s. A shell may have gaps between its marks, so its centre is a mean and needn't be a level. Weight in a distant band can pull a mark far out, and the centre too.", "The shares of the highest filled and the lowest empty state are means over any states that are degenerate with them. Those within 0.3 eV can differ, since a flatter band nearby can outweigh that state.", "The rest of the states lies in shells that aren't named, such as most elements' outer s, or in no orbital, as between the atoms. Most metals' empty p shells aren't projected on, so their neighbours' counts and shares take in part of that weight.", "These states are calculated without spin–orbit coupling, which would split Pb 6p.", "The remaining notes are on the crystal's structure and ground state.", "r²SCAN puts Cu's and Ag's filled d levels too high, so such a compound's gap is typically 1 to 2 eV too narrow, and can close.", "With spin–orbit coupling a gap in r²SCAN is usually too narrow, so it needn't be nearer the real one than the gap without."], "structure": {"cell": {"a": 6.245, "c": 13.021}, "sites": [["Li", "3a", 0, 0, 0], ["Ag", "3b", 0, 0, 0.5], ["Pb", "6c", 0, 0, 0.2324], ["F", "18f", 0.0329, 0.2672, 0.0961]], "relaxed_in": "r²SCAN", "starting_structure": "a calculated one from the Alexandria database"}, "values": {"filled_shells": {"Ag 4d": {"electrons_per_atom": 9.9, "centre_eV": -0.86, "lower_mark_eV": -2.9, "upper_mark_eV": 0.0}, "Pb 6s": {"electrons_per_atom": 1.8, "centre_eV": -5.33, "lower_mark_eV": -7.4, "upper_mark_eV": -1.1}, "Pb 6p": {"electrons_per_atom": 0.8, "centre_eV": -3.72, "lower_mark_eV": -4.6, "upper_mark_eV": -1.4}, "F 2p": {"electrons_per_atom": 5.7, "centre_eV": -3.34, "lower_mark_eV": -4.8, "upper_mark_eV": -1.8}}, "shares_within_0.3_eV_of_the_valence_band_top_percent": {"Ag 4d": 76, "F 2p": 22, "the rest": 1}, "shares_within_0.3_eV_of_the_conduction_band_bottom_percent": {"Pb 6p": 51, "F 2p": 15, "Ag 4d": 2, "Pb 6s": 2, "the rest": 31}, "shares_of_the_highest_filled_state_percent": {"Ag 4d": 74, "F 2p": 25, "the rest": 1}, "shares_of_the_lowest_empty_state_percent": {"Pb 6p": 53, "F 2p": 14, "Ag 4d": 2, "Pb 6s": 1, "the rest": 30}}, "ground_state": {"method": "r²SCAN", "program": "our DFT code", "energy_above_hull_meV_per_atom": 30, "magnetic_order": "none"}, "notes_on_the_results": {"notes": ["The remaining notes are on the crystal's structure and ground state.", "The crystal's relaxation began in space group P-1 with 10 atoms in the primitive cell, and ended within 0.03 Å of the higher symmetry of space group R-3."]}, "run_times": {"this_property": ["Our DFT code, r²SCAN single point with density of states (10 atoms, 5×5×5 k-mesh, 11×11×11 k-mesh for the density of states): 12 s on 16 vCPUs (Intel Xeon)."]}}